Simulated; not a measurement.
{"formula": "Hf2Ir3Pt3", "space_group": "Pmmm", "property": "relaxed structure and formation energy", "method": {"name": "r²SCAN", "program": "our DFT code", "known_error": "On alloys and other crystals with few anions or none in our tests, it missed measured formation enthalpies by 0.05 eV per atom and volumes by 1.5% on average. Its competing phases and elements may have used any of our builds. Put on one zero, their energies agreed within 0.13 meV per atom in nine of ten, but about one magnetic run in fifty ended in another state."}, "notes": ["A learned potential took the relaxation's first steps, and DFT finished it. No distortion of lower symmetry was looked for, except any that an order of spins or orbitals brings, so the crystal may be unstable against one.", "The values with spin–orbit coupling rest on a further run, with no atom moved. All the others leave it out. In our tests on six compounds, our DFT code and VASP differed by 0.01 eV per atom on average in the coupling's effect on the formation energy.", "The hull is built from a list of measured and predicted phases of these elements, in the same method. Most of those were relaxed by a learned potential and then loosely by DFT, which in a few left the potential's cell as it was.", "In our tests the cohesive energies of 22 transition metals missed by 0.4 eV per atom on average, and a compound carries its elements' errors in proportion.", "The states at the Fermi level are averaged over about 0.1 eV.", "A label such as Ir1 counts that element's sites, in the structure's order.", "The formation energy is relative to hcp Hf, fcc Ir and fcc Pt.", "Our list of phases has no other structure of this formula, so none was compared."], "structure": {"cell": {"a": 3.967, "b": 4.016, "c": 7.845}, "sites": [["Hf", "2q", 0, 0, 0.2465], ["Ir", "1b", 0.5, 0, 0], ["Ir", "1d", 0.5, 0, 0.5], ["Ir", "1e", 0, 0.5, 0], ["Pt", "1g", 0, 0.5, 0.5], ["Pt", "2t", 0.5, 0.5, 0.2482]], "relaxed_in": "r²SCAN", "before_relaxation": {"source": "a calculated one from the Alexandria database", "space_group": "Pmmm", "cell": {"a": 3.996, "b": 4.032, "c": 7.905}, "sites": [["Hf", "2q", 0, 0, 0.2464], ["Ir", "1b", 0.5, 0, 0], ["Ir", "1d", 0.5, 0, 0.5], ["Ir", "1e", 0, 0.5, 0], ["Pt", "1g", 0, 0.5, 0.5], ["Pt", "2t", 0.5, 0.5, 0.2482]]}}, "values": {"formation_energy_eV_per_atom": -0.986, "energy_above_hull_meV_per_atom": 17, "cohesive_energy_eV_per_atom": 7.38, "band_gap_eV": 0.0, "states_at_fermi_level_per_eV_per_atom": 0.5, "unenhanced_sommerfeld_coefficient_mJ_per_K2_per_mol_of_atoms": 1.17, "density_g_per_cm3": 20.17, "volume_Å3_per_atom": 15.63, "magnetic_order": "none", "formation_energy_with_spin_orbit_eV_per_atom": -0.973, "band_gap_with_spin_orbit_eV": 0.0, "states_at_fermi_level_with_spin_orbit_per_eV_per_atom": 0.49, "dimensions_of_bonding": 3, "is_polar": false, "nearest_neighbours_Å": {"Hf–Ir": 2.77, "Ir–Pt": 2.78, "Pt–Pt": 2.8}, "neighbours": {"Hf": "6 Ir (2 at 2.77, 2 at 2.79 and 2 at 2.81 Å) and 6 Pt (4 at 2.82 and 2 at 2.83 Å) [cuboctahedron]", "Ir1": "4 Hf at 2.77 Å, 4 Pt at 2.80 Å and 4 Ir at 2.82 Å [cuboctahedron]", "Ir2": "4 Hf at 2.81 Å and 8 Pt at 2.82 Å [cuboctahedron]", "Ir3": "4 Pt at 2.78 Å, 4 Hf at 2.79 Å and 4 Ir at 2.82 Å [cuboctahedron]", "Pt1": "4 Pt at 2.80 Å, 4 Ir at 2.82 Å and 4 Hf at 2.83 Å [cuboctahedron]", "Pt2": "6 Ir (2 at 2.78, 2 at 2.80 and 2 at 2.82 Å), 2 Pt at 2.80 Å and 4 Hf at 2.82 Å [cuboctahedron]"}, "shortest_distances_of_other_pairs_Å": {"Hf–Hf": 3.87}, "lowest_mixture_of_other_formulas": [{"formula": "Hf4Ir9Pt3", "space_group": "Pmm2", "share_of_atoms": 0.667, "formation_energy_eV_per_atom": -0.93, "structure_is_from": "our own calculations"}, {"formula": "HfPt3", "space_group": "P6_3/mmc", "share_of_atoms": 0.333, "formation_energy_eV_per_atom": -1.15, "structure_is_from": "the Materials Project"}], "energy_above_that_mixture_meV_per_atom": 17}, "notes_on_the_results": {"notes": ["The relaxed crystal is itself among the listed phases, one from Alexandria.", "No lower state came from starting with parallel or opposed spins."]}, "run_times": {"relaxation_and_ground_state": ["The learned potential PET-MAD, first guess at the structure, which DFT may not use (8 atoms): 12 s on 4 vCPUs (AMD EPYC).", "Our DFT code, r²SCAN single point, 11 runs (8 atoms): from 10 s (280 k-points, light settings) to 24 s (700 k-points) on 4 vCPUs (AMD EPYC), summing to 3.1 min.", "Our DFT code, r²SCAN single point, 2 runs (16 atoms, spin-polarised, light settings): 23 s (150 k-points) and 32 s (160 k-points) on 16 vCPUs (AMD EPYC).", "Our DFT code, r²SCAN relaxation, 2 runs (8 atoms, 4 steps): 9 s (294 k-points) and 13 s (700 k-points) on 16 vCPUs (AMD EPYC).", "Our DFT code, r²SCAN single point with band energies (8 atoms, 392 k-points, bands at 296 k-points): 10 s on 16 vCPUs (AMD EPYC).", "Our DFT code, r²SCAN single point with density of states (8 atoms, 144 k-points, 1,152-point k-mesh for the density of states): 24 s on 4 vCPUs (AMD EPYC).", "Our DFT code, r²SCAN+SOC single point with density of states (8 atoms, 144 k-points, 1,152-point k-mesh for the density of states): 31 s on 16 vCPUs (AMD EPYC).", "Together these used 46 vCPU-minutes."]}}